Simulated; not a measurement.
{"material": "amorphous Si₇₉La₁₁Al₁₀ oxynitride with 55% N", "family": "silicate glasses and oxynitrides", "design": {"base": "Si", "second": "Al", "second_percent": 10, "third": "La", "third_percent": 11, "fourth": null, "fourth_percent": 0, "nitrogen": 55}, "nominal_atomic_percent": {"Al": 4.02, "La": 4.42, "N": 32.88, "O": 26.9, "Si": 31.77}, "method": "One cell of this glass, which learned potentials quenched from the melt and DFT then relaxed. One cell's values scatter about the glass's. Springs kept the hot anions from pairing. So fast a quench leaves more disorder than a real glass has, and the composition may really crystallise or unmix. VASP then calculated the cells in r²SCAN+rVV10 at one k-point, without spin. A cell counts as relaxed if no force is over 0.15 eV/Å. A learned potential proposes how the ions follow a strain or a field, and directions in which it slides are pinned. That can leave one cell's modulus a fifth too high. The moduli are Voigt's averages, an upper bound. Neighbours are counted within 1.32 times the cation's usual distance to its three nearest anions, and their means are over the cations. The mean bond length averages each kind of bond's median. The formation energy is from the elements' crystals and molecules, whose runs had their own cutoff and k-meshes, with no correction. The electrons' responses are plain r²SCAN's. The spectrum is of independent electrons on a finer mesh, with the empty bands raised by HSE06's shift. Tauc's line is fitted where α is 30,000 to 200,000 per cm, and no gap is given where it ends well below the cells' lowest transitions. The index is at 633 nm, from ε∞ in a finite field, with that spectrum's dispersion.", "check_against_measurements": {"summary": "Against measurements on dense films and bulk glasses of oxides and oxynitrides, this method's mean error, and its root-mean-square error in a change, were: density 1% low and 5% (45 cases); Young's modulus 18% low and 21% (29 cases); index 1% high and 3% (34 cases); dielectric constant κ 3% low and 37% (76 cases); Tauc gap 13% low and 23% (31 cases, and 1 with no value). Over amorphous materials of all sorts, they were 1% high and 2% for 50 bond lengths, and 1% high and 13% for 53 coordination numbers. No formation energy or thermal conductivity was compared.", "properties": {"density": {"bar": "met", "least_change_taken_as_resolved": "12%"}, "Young's modulus": {"bar": "missed, with an error in a change of 21% (23% among films), against a bar of 11% and 64% for predicting no change", "least_change_taken_as_resolved": "26%"}, "refractive index": {"bar": "missed, with an error in a change of 4.1% among films, against a bar of 3.5% and 19% for predicting no change", "least_change_taken_as_resolved": "7%"}, "dielectric constant κ": {"bar": "missed, with an error in a change of 37% (45% among films), against a bar of 15% and 90% for predicting no change", "least_change_taken_as_resolved": "45%"}, "Tauc gap": {"bar": "missed, with an error in a change of 23%, against a bar of 9% and 39% for predicting no change", "least_change_taken_as_resolved": "26%"}, "mean bond length": {"bar": "missed, with an error in a change of 2.7% among films, against a bar of 2% and 22% for predicting no change", "least_change_taken_as_resolved": "4%"}, "mean coordination number": {"bar": "missed, with an error in a change of 13% (15% among films), against a bar of 10% and 69% for predicting no change", "least_change_taken_as_resolved": "17%"}}}, "atoms_in_the_cell": {"Al": 4, "La": 5, "N": 33, "O": 28, "Si": 32}, "density_g_per_cm3": 3.45, "youngs_modulus_gpa": 151.338, "mean_coordination": 4.366, "mean_bond_length_angstrom": 1.873, "formation_energy_ev_per_atom": -2.002, "static_dielectric_constant": 9.991, "refractive_index": 1.884, "tauc_gap_ev": 5.127, "bulk_modulus_gpa": 118.448, "shear_modulus_gpa": 58.792, "electronic_dielectric_constant": 3.474, "hse06_gap_between_levels_at_gamma_ev": 4.391, "failures": [], "structure_from_the_learned_potential": {"cubic_cell_side_angstrom": 10.818, "positions_angstrom": {"Al": [[2.085, 0.611, 7.208], [6.531, 9.542, 6.077], [5.086, 10.114, 3.299], [1.167, 9.108, 3.658]], "La": [[1.104, 10.181, 10.2], [8.504, 8.803, 2.538], [8.227, 6.502, 8.06], [6.108, 1.17, 1.148], [0.706, 6.436, 0.209]], "N": [[6.86, 2.843, 6.798], [7.239, 10.274, 10.632], [3.263, 5.016, 3.933], [6.146, 4.142, 4.011], [5.23, 6.735, 4.547], [10.15, 4.343, 7.02], [7.17, 5.572, 6.1], [4.316, 8.562, 2.503], [4.514, 4.386, 6.384], [2.937, 7.448, 0.133], [10.554, 7.308, 6.685], [2.519, 2.746, 4.626], [9.066, 4.196, 3.237], [1.623, 4.716, 6.224], [3.687, 1.735, 0.036], [6.137, 9.823, 7.842], [1.475, 0.345, 2.973], [7.211, 4.404, 1.178], [2.864, 2.85, 2.013], [9.265, 9.308, 7.216], [7.727, 8.19, 5.346], [9.912, 10.36, 1.135], [10.222, 9.036, 4.245], [0.933, 1.501, 0.697], [8.268, 3.674, 9.284], [0.675, 10.283, 7.725], [4.865, 8.796, 9.655], [8.258, 1.809, 0.52], [4.947, 9.346, 5.019], [2.572, 8.322, 4.678], [3.578, 0.464, 8.408], [3.999, 0.737, 2.979], [2.691, 0.177, 5.569]], "O": [[10.73, 2.798, 4.952], [3.648, 3.292, 8.653], [0.203, 8.163, 9.321], [5.96, 4.576, 8.584], [9.861, 1.636, 2.832], [2.952, 10.212, 0.853], [0.031, 2.886, 9.261], [8.173, 2.263, 4.662], [0.887, 4.504, 2.775], [7.085, 0.255, 5.579], [10.023, 3.845, 0.615], [1.496, 8.405, 2.031], [1.806, 4.021, 10.75], [6.699, 10.33, 2.689], [1.252, 2.116, 7.162], [4.54, 4.221, 0.163], [3.427, 8.984, 7.27], [5.65, 6.474, 10.588], [9.598, 0.236, 9.368], [10.116, 5.547, 9.334], [10.086, 6.516, 2.065], [7.561, 7.948, 9.441], [7.567, 6.344, 3.36], [5.872, 2.038, 9.267], [3.873, 6.095, 8.723], [10.526, 5.894, 4.651], [5.126, 5.688, 2.123], [9.117, 1.282, 6.982]], "Si": [[2.838, 0.996, 1.607], [7.772, 1.581, 6.054], [4.884, 5.317, 3.658], [0.193, 5.713, 6.188], [10.339, 5.353, 3.143], [4.189, 1.822, 9.214], [4.177, 7.976, 4.086], [3.076, 4.209, 5.467], [0.584, 3.286, 6.345], [6.813, 3.169, 8.483], [9.501, 2.718, 3.933], [9.888, 4.074, 8.684], [6.593, 9.229, 9.446], [9.796, 0.03, 7.745], [8.729, 0.255, 10.808], [9.449, 8.508, 5.635], [8.431, 3.433, 0.251], [4.39, 4.671, 8.103], [4.294, 7.209, 9.958], [2.699, 1.072, 4.143], [0.488, 2.973, 0.002], [7.482, 4.714, 2.949], [6.241, 4.189, 5.816], [0.054, 0.73, 1.996], [4.47, 9.776, 8.28], [3.238, 3.331, 0.477], [6.936, 6.733, 4.906], [2.289, 3.78, 3.236], [3.036, 8.594, 1.409], [5.706, 5.194, 0.725], [3.334, 9.455, 5.7], [10.8, 8.618, 7.785]]}}, "structure_relaxed_by_dft": {"cubic_cell_side_angstrom": 10.792, "positions_angstrom": {"Al": [[2.071, 0.609, 7.208], [6.51, 9.519, 6.054], [5.056, 10.089, 3.3], [1.142, 9.077, 3.642]], "La": [[1.084, 10.144, 10.185], [8.463, 8.769, 2.526], [8.105, 6.384, 8.104], [6.066, 1.186, 1.173], [0.712, 6.396, 0.23]], "N": [[6.841, 2.817, 6.772], [7.204, 10.266, 10.621], [3.247, 5.028, 3.914], [6.121, 4.124, 3.982], [5.214, 6.71, 4.535], [10.125, 4.333, 7.005], [7.16, 5.542, 6.066], [4.293, 8.54, 2.505], [4.503, 4.366, 6.361], [2.944, 7.399, 0.146], [10.5, 7.29, 6.683], [2.502, 2.751, 4.601], [9.057, 4.201, 3.229], [1.624, 4.725, 6.222], [3.701, 1.728, 0.04], [6.118, 9.802, 7.818], [1.462, 0.321, 2.98], [7.213, 4.407, 1.173], [2.89, 2.87, 2.001], [9.232, 9.311, 7.198], [7.694, 8.174, 5.328], [9.89, 10.337, 1.127], [10.177, 9.013, 4.235], [0.966, 1.5, 0.726], [8.25, 3.649, 9.259], [0.667, 10.257, 7.728], [4.862, 8.768, 9.638], [8.229, 1.804, 0.534], [4.917, 9.311, 5.014], [2.541, 8.299, 4.672], [3.566, 0.455, 8.392], [3.98, 0.745, 2.971], [2.689, 0.181, 5.571]], "O": [[10.715, 2.794, 4.938], [3.646, 3.277, 8.634], [0.216, 8.128, 9.315], [5.964, 4.563, 8.542], [9.847, 1.647, 2.812], [2.954, 10.186, 0.836], [0.031, 2.858, 9.247], [8.147, 2.268, 4.63], [0.894, 4.54, 2.721], [7.116, 0.235, 5.549], [10.013, 3.824, 0.622], [1.481, 8.385, 2.005], [1.824, 4.006, 10.699], [6.669, 10.304, 2.692], [1.254, 2.116, 7.152], [4.562, 4.212, 0.14], [3.408, 8.946, 7.266], [5.682, 6.466, 10.539], [9.564, 0.253, 9.354], [10.091, 5.521, 9.327], [10.038, 6.532, 2.054], [7.598, 7.968, 9.405], [7.544, 6.332, 3.344], [5.864, 2.021, 9.248], [3.878, 6.082, 8.695], [10.515, 5.896, 4.636], [5.097, 5.688, 2.094], [9.111, 1.313, 6.971]], "Si": [[2.808, 0.997, 1.591], [7.769, 1.577, 6.026], [4.867, 5.306, 3.631], [0.185, 5.709, 6.184], [10.311, 5.365, 3.131], [4.184, 1.805, 9.193], [4.146, 7.944, 4.084], [3.06, 4.213, 5.446], [0.591, 3.287, 6.332], [6.805, 3.14, 8.456], [9.487, 2.723, 3.92], [9.872, 4.052, 8.661], [6.591, 9.224, 9.424], [9.774, 0.046, 7.732], [8.7, 0.255, 0.003], [9.408, 8.492, 5.635], [8.417, 3.416, 0.252], [4.382, 4.654, 8.072], [4.294, 7.187, 9.94], [2.68, 1.068, 4.14], [0.504, 2.96, 0.007], [7.469, 4.699, 2.945], [6.223, 4.162, 5.788], [0.056, 0.715, 1.999], [4.457, 9.744, 8.265], [3.259, 3.327, 0.461], [6.915, 6.721, 4.893], [2.285, 3.793, 3.209], [3.03, 8.566, 1.399], [5.716, 5.19, 0.714], [3.306, 9.423, 5.696], [10.744, 8.59, 7.784]]}}, "run_times": ["melt and quench on the learned potential PET-MAD-S 1.6 (with VASP's single points, to correct its pressure), 6 runs (97 to 102 atoms): 2,777 to 3,443 s each on 4 vCPUs (Intel Xeon).", "r²SCAN+rVV10 relaxation in VASP, 6 runs (97 to 102 atoms): 257 to 585 s each on 16 vCPUs (AMD EPYC, Intel Xeon).", "r²SCAN response to a field in VASP, 4 runs (97 to 102 atoms): 918 to 1,792 s each on 16 vCPUs (AMD EPYC, Intel Xeon).", "r²SCAN+rVV10 force constants in VASP, 4 runs (97 to 102 atoms): 399 to 757 s each on 16 vCPUs (AMD EPYC, Intel Xeon).", "r²SCAN+rVV10 elastic constants in VASP, 6 runs (97 to 102 atoms): 626 to 966 s each on 16 vCPUs (AMD EPYC, Intel Xeon).", "HSE06 levels in VASP, 4 runs (97 to 102 atoms): 118 to 230 s each on 16 vCPUs (AMD EPYC, Intel Xeon).", "r²SCAN optical spectrum in VASP, 4 runs (97 to 102 atoms): 547 to 766 s each on 16 vCPUs (AMD EPYC, Intel Xeon)."]}